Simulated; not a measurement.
{"material": "amorphous Ga₂₆Ge₂₀Se₅₄", "nominal_atomic_percent": {"Ga": 26.0, "Ge": 20.0, "Se": 54.0}, "how_its_cells_were_made": "A learned potential (a NEP) cooled 6 melts of about 100 atoms (starting temperature 1200 K) at 0.7 K/ps, under 0.3 GPa, and another, PET-MAD, annealed them. VASP, in r²SCAN+rVV10 without spin, then relaxed each glass's atoms and volume at 0 K. The melts were cooled under a load, which was chosen to bring six trial glasses near their measured densities. So fast a quench leaves more disorder than a real glass has, and the composition may really crystallise or unmix.", "cell": "Number 1 of 6. One cell's values scatter about the glass's.", "atoms_in_the_cell": {"Ga": 26, "Ge": 20, "Se": 54}, "structure": {"method": "A learned potential's quench, last relaxed in r²SCAN+rVV10 by our DFT code.", "cubic_cell_side_angstrom": 13.789, "positions_angstrom": {"Ga": [[0.17, 2.51, 12.0], [7.58, 8.94, 7.38], [10.4, 6.25, 8.33], [11.13, 0.98, 3.18], [4.45, 9.38, 7.06], [1.71, 10.69, 2.28], [6.42, 3.07, 2.95], [3.46, 3.06, 10.3], [7.19, 0.33, 12.5], [13.77, 5.64, 4.49], [8.8, 3.36, 5.72], [5.55, 12.07, 10.19], [0.78, 10.16, 6.92], [7.05, 4.12, 13.54], [10.53, 2.28, 13.27], [1.48, 3.78, 7.82], [0.5, 10.26, 12.52], [9.89, 4.92, 2.25], [9.97, 5.71, 12.08], [13.2, 13.4, 0.18], [1.3, 8.54, 3.35], [2.69, 5.38, 2.36], [5.72, 13.59, 2.05], [10.2, 0.04, 6.58], [2.01, 7.99, 13.76], [5.13, 6.08, 9.05]], "Ge": [[12.98, 12.62, 5.21], [11.92, 7.1, 5.4], [2.36, 13.56, 11.61], [10.41, 9.28, 13.19], [5.05, 1.84, 8.76], [8.12, 11.99, 13.21], [4.78, 4.27, 6.42], [13.34, 4.35, 9.31], [3.21, 9.46, 10.41], [8.62, 10.98, 1.64], [7.28, 8.78, 11.48], [6.41, 11.47, 4.66], [10.86, 9.98, 7.07], [11.82, 12.65, 9.15], [12.65, 9.66, 0.43], [1.33, 2.58, 4.19], [2.94, 11.84, 4.09], [11.38, 2.72, 9.15], [4.83, 3.06, 13.76], [8.2, 7.12, 4.3]], "Se": [[6.13, 10.85, 8.02], [7.63, 1.17, 2.21], [11.3, 7.65, 11.75], [10.56, 3.26, 3.93], [8.94, 1.81, 7.48], [2.62, 10.44, 0.06], [5.79, 7.33, 6.96], [9.48, 8.52, 8.79], [6.47, 2.73, 5.27], [4.06, 3.21, 2.29], [7.59, 6.01, 12.2], [5.02, 7.64, 10.92], [8.35, 8.74, 0.47], [3.81, 6.82, 0.86], [4.38, 9.88, 4.68], [11.75, 1.54, 11.37], [10.43, 7.14, 3.09], [4.92, 0.57, 13.57], [3.08, 3.92, 12.53], [1.75, 12.29, 6.16], [2.85, 5.36, 9.21], [8.36, 9.52, 5.15], [7.45, 5.04, 1.99], [6.01, 10.84, 12.28], [0.48, 4.34, 2.37], [10.05, 13.02, 4.36], [8.32, 2.47, 12.33], [13.77, 4.85, 11.64], [7.0, 0.15, 10.13], [3.33, 12.55, 9.52], [3.21, 2.32, 6.89], [4.38, 13.74, 4.08], [2.34, 6.63, 4.47], [2.4, 8.69, 8.02], [6.15, 11.18, 2.1], [9.77, 4.52, 9.92], [13.67, 3.64, 5.9], [9.01, 5.69, 6.35], [6.35, 4.07, 8.48], [9.94, 11.21, 11.83], [1.37, 1.56, 10.11], [10.82, 0.29, 0.83], [0.82, 1.5, 0.29], [13.7, 7.64, 1.32], [12.57, 0.34, 7.18], [12.77, 6.49, 8.23], [9.58, 11.97, 8.04], [13.38, 9.19, 4.99], [12.92, 10.38, 8.67], [13.15, 11.54, 1.94], [11.14, 4.51, 0.19], [13.54, 0.67, 3.54], [1.19, 8.19, 11.43], [13.72, 12.42, 11.73]]}}, "density": {"method": "The volume that VASP's r²SCAN+rVV10 gave after the learned potential's quench.", "known_error": "It was about 4% under the measured density in 32 chalcogenide glasses and films.", "g_per_cm3": 4.77}, "thermal_conductivity": {"method": "Calculated by the harmonic theory of Allen and Feldman, in r²SCAN+rVV10 without spin, by our plane-wave PAW DFT code. That relaxed the cell's atoms again at its volume, to 0.003 eV/Å, and found its force constants by perturbation theory, at 420 eV and Γ. They were interpolated to 4×4×4 wavevectors, with the long-ranged forces of the Born charges. A mode's diffusivity sums its couplings to the others by the heat flux, and we gave that sum's delta function a Gaussian's standard deviation of 0.48 meV, which is four spacings of the lower half of the modes. The modes have Bose–Einstein statistics, and the structure is frozen at every temperature. Anharmonicity, the long free paths of sound waves, any electrons' heat and a film's interfaces are left out.", "known_error": "It usually reads low, and it failed its check on changes. For about 35 chalcogenide glasses and films at room temperature, it gave a median of about 0.75 of the measured value, and 0.6 to 1.15 for eight in ten. Most bulk selenides read about 0.7, as did Ge₂Sb₂Te₅, the best-measured film, while one laboratory's films and two Te-rich glasses mostly read high. It followed the changes among bulk Ge–Ga–Se glasses, but among like tellurides it did worse than assuming none. Other temperatures are unchecked, and many such glasses soften or crystallise below 600 K.", "at_300_k_w_per_m_k": 0.235, "along_x_y_and_z_at_300_k_w_per_m_k": [0.231, 0.241, 0.232], "by_temperature_w_per_m_k": {"100 K": 0.201, "150 K": 0.22, "200 K": 0.228, "250 K": 0.232, "300 K": 0.235, "400 K": 0.237, "500 K": 0.238, "600 K": 0.239}}, "dielectric_response": {"method": "Perturbation theory in r²SCAN+rVV10 by our DFT code, on one shifted k-point, with the ions' part from the harmonic modes at Γ. One soft mode can dominate that part in a cell.", "known_error": "These weren't checked against measurements, and defect levels in a quenched cell's gap can inflate them. In 99 chalcogenide cells the electronic constant was a median 6% above that of a method in VASP, and the static one 9%. In this cell, the program warned that the k-points may be too few for this response.", "electronic_dielectric_constant": 8.61, "static_dielectric_constant": 15.7, "mean_born_charges_e": {"Ga": 2.42, "Ge": 2.0, "Se": -1.91}}, "run_times": ["r²SCAN+rVV10 relaxation, perturbation theory with a field and Allen–Feldman sums in our DFT code (100 atoms): 3,059 s on 16 vCPUs (AMD EPYC)."]}